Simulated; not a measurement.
{"formula": "NaAgSe", "space_group": "Pnma", "property": "orbital make-up of the electronic states", "method": {"name": "r²SCAN, with Löwdin's projections of the states", "program": "our DFT code", "known_error": "In our tests on 61 crystals, our DFT code and VASP agreed within 0.05 eV on a centre and 1 point on a share nine times in ten, but another choice of orbitals often changes a share by 10 to 60% of itself, and typically moves a centre by 0.1 eV, or by 0.3 for an early metal's d and 0.7 for a metal's p."}, "notes": ["Our DFT code projects the states on free atoms' orbitals, made orthogonal by Löwdin's method, and our own script averages over energy, so counts and shares are approximate.", "A shell's centre is the mean energy of the middle 80% of its filled states, over all its element's atoms, and its marks are the means around their 10% and 90% points. Its count includes its share of the bonds, so a formally empty shell has one too.", "Energies are from the valence-band top, and states are counted down to −12 eV, or −17 for Se 4p. A shell may have gaps between its marks, so its centre is a mean and needn't be a level. Weight in a distant band can pull a mark far out, and the centre too.", "The shares of the highest filled and the lowest empty state are means over any states that are degenerate with them. Those within 0.3 eV can differ, since a flatter band nearby can outweigh that state.", "These states are calculated without spin–orbit coupling, which would split Se 4p.", "The remaining notes are on the crystal's structure and ground state.", "r²SCAN puts Cu's and Ag's filled d levels too high, so such a compound's gap is typically 0.6 to 1.1 eV too narrow, and can close."], "caution": "Some of these results are doubtful; see the notes after them.", "structure": {"cell": {"a": 7.326, "b": 4.272, "c": 8.177}, "sites": [["Na", "4c", 0.0356, 0.25, 0.175], ["Ag", "4c", 0.1273, 0.25, 0.5559], ["Se", "4c", 0.2526, 0.25, 0.8722]], "relaxed_in": "r²SCAN", "starting_structure": "a calculated one from the Open Quantum Materials Database"}, "values": {"filled_shells": {"Ag 4d": {"electrons_per_atom": 9.9, "centre_eV": -3.83, "lower_mark_eV": -4.8, "upper_mark_eV": -2.2}, "Se 4p": {"electrons_per_atom": 5.1, "centre_eV": -2.46, "lower_mark_eV": -4.8, "upper_mark_eV": -0.7}}, "shares_within_0.3_eV_of_the_valence_band_top_percent": {"Se 4p": 77, "Ag 4d": 21, "the rest": 2}, "shares_within_0.3_eV_of_the_conduction_band_bottom_percent": {"Se 4p": 20, "Ag 4d": 2, "the rest": 77}, "shares_of_the_highest_filled_state_percent": {"Se 4p": 78, "Ag 4d": 21, "the rest": 1}, "shares_of_the_lowest_empty_state_percent": {"Se 4p": 11, "Ag 4d": 2, "the rest": 88}}, "ground_state": {"method": "r²SCAN", "program": "our DFT code", "energy_above_hull_meV_per_atom": 0, "magnetic_order": "none"}, "notes_on_the_results": {"notes": ["At the conduction-band bottom the band is so light that few k-points lie near it, so the shares within 0.3 eV of it may be off by 10 points.", "The rest of the states lies in shells that aren't named, such as most elements' outer s, or in no orbital, as between the atoms. At the conduction-band bottom it is so large that the named shells are a poor description. Most metals' empty p shells aren't projected on, so their neighbours' counts and shares take in part of that weight."]}, "run_times": {"this_property": ["Our DFT code, r²SCAN single point with density of states (12 atoms, 112 k-points, 728-point k-mesh for the density of states): 24 s on 16 vCPUs (Intel Xeon)."]}}